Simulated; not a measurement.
{"formula": "NaLi4Cl5", "space_group": "C2/m", "property": "electric field gradients and quadrupole couplings", "method": {"name": "r²SCAN", "program": "dft", "known_error": "In our tests on 74 crystals, 83 quadrupole couplings of various elements lay typically 10% from the measured ones, and within 25% four times in five, though small ones can be far off."}, "notes": ["The gradients are for atoms at rest. Vzz is the tensor's principal value of largest size. A coupling is the size of eQVzz/h, for the isotope's tabulated quadrupole moment Q (Stone, IAEA, INDC(NDS)-0833, 2021). A site's number counts its element's sites in the structure's order.", "The remaining notes are on the crystal's structure and ground state.", "The gap of a halide in r²SCAN is typically 25 to 35% too narrow, by our tests."], "structure": {"cell": {"a": 12.245, "b": 3.68, "c": 9.086, "beta": 119.41}, "sites": [["Na", "2a", 0, 0, 0], ["Li", "4i", 0.1966, 0, 0.7929], ["Li", "4i", 0.4001, 0, 0.596], ["Cl", "2c", 0, 0, 0.5], ["Cl", "4i", 0.2051, 0, 0.3098], ["Cl", "4i", 0.3943, 0, 0.1108]], "relaxed_in": "r²SCAN", "starting_structure": "a calculated one from the Alexandria database"}, "values": {"sites": {"Na": {"Vzz_1e21_V_per_m2": 0.2, "asymmetry": 0.57, "isotope": "23Na", "quadrupole_coupling_size_MHz": 0.507, "highest_NQR_line_MHz": 0.267}, "Li1": {"Vzz_1e21_V_per_m2": 0.027, "asymmetry": 0.39, "isotope": "7Li", "quadrupole_coupling_size_MHz": 0.027, "highest_NQR_line_MHz": 0.014}, "Li2": {"Vzz_1e21_V_per_m2": -0.019, "asymmetry": 0.29, "isotope": "7Li", "quadrupole_coupling_size_MHz": 0.018, "highest_NQR_line_MHz": 0.009}, "Cl1": {"Vzz_1e21_V_per_m2": -0.25, "asymmetry": 0.03, "Vzz_axis": "at 25° to its shortest bond (to Li)", "isotope": "35Cl", "quadrupole_coupling_size_MHz": 0.503, "highest_NQR_line_MHz": 0.252}, "Cl2": {"Vzz_1e21_V_per_m2": -0.68, "asymmetry": 0.68, "Vzz_axis": "along its bonds to Li and Na", "isotope": "35Cl", "quadrupole_coupling_size_MHz": 1.34, "highest_NQR_line_MHz": 0.722}, "Cl3": {"Vzz_1e21_V_per_m2": 0.71, "asymmetry": 0.66, "Vzz_axis": "at 76° to its shortest bond (to Li)", "isotope": "35Cl", "quadrupole_coupling_size_MHz": 1.4, "highest_NQR_line_MHz": 0.747}}}, "ground_state": {"method": "r²SCAN", "program": "dft", "energy_above_hull_meV_per_atom": 12, "magnetic_order": "none"}, "notes_on_the_results": {"notes": ["By Löwdin's projections, Cl1's p orbital along the axis of Vzz holds 1.92 electrons, and the two across it 1.92 each on average; Cl2's p orbital along the axis of Vzz holds 1.93 electrons, and the two across it 1.92 each on average; Cl3's p orbital along the axis of Vzz holds 1.92 electrons, and the two across it 1.93 each on average. These counts move charge from anions to cations, so they compare only between sites with like neighbours, and to about 0.03 electron. In our tests an imbalance of under 0.2 electron followed the gradient poorly."]}, "run_times": {"this_property": ["r²SCAN single point with electric field gradients (10 atoms, 216 k-points): 10 s on 4 vCPUs (Intel Xeon).", "r²SCAN single point (10 atoms, 216 k-points): 19 s on 4 vCPUs (Intel Xeon).", "Together these used 1.9 vCPU-minutes."]}}